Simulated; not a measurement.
{"formula": "WP", "space_group": "P-6m2", "property": "Bader charges", "method": {"name": "r²SCAN, with Bader's analysis of the density", "program": "our DFT code", "known_error": "In our tests on over 100 crystals, our DFT code's and VASP's mean charges of an element differed by 0.01 e in the median, and by about 0.3 e at most, in perchlorates, where our DFT code's match a calculation with all the electrons."}, "notes": ["A Bader charge is not an oxidation state: in a salt it's usually smaller, and in an alloy it also counts how the atoms share the space.", "Our own script averages the atoms' charges, and gives any maximum of the density on a bond between two like atoms of a non-metal or metalloid to those atoms.", "Electrons between the atoms, as in an electride, count as an atom's unless the density has a maximum there.", "The values leave out spin–orbit coupling."], "values": {"mean_charges_e": {"W": 0.91, "P": -0.91}, "mean_basin_volumes_Å3": {"W": 14.0, "P": 14.9}}, "structure": {"cell": {"a": 3.232, "c": 3.195}, "sites": [["W", "1a", 0, 0, 0], ["P", "1d", "1/3", "2/3", 0.5]], "relaxed_in": "r²SCAN", "starting_structure": "a calculated one from the Alexandria database"}, "ground_state": {"method": "r²SCAN", "program": "our DFT code", "energy_above_hull_meV_per_atom": 0, "magnetic_order": "none"}, "notes_on_the_results": {"notes": ["The remaining notes are on the crystal's structure and ground state.", "An estimate puts this formula's other structure higher. It rests on a stored DFT result in our DFT code's r²SCAN."]}, "run_times": {"this_property": ["Our DFT code, r²SCAN single point with Bader charges (2 atoms, 21×21×21 k-mesh): 8 s on 4 vCPUs (AMD EPYC)."]}}